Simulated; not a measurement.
{"formula": "LaCrTiO6", "space_group": "P-31c", "property": "band gap and magnetic moments under pressure", "method": {"name": "r²SCAN+U (U = 1 eV on Cr and 1.4 eV on Ti), from cells of slightly less and more volume with the shape and atoms relaxed, at 0 K", "program": "dft", "known_error": "In our tests of r²SCAN on nine mostly stiff crystals without moments, the gap's dE/d ln V was on average 1.0 eV from the measured one and its dE/dP 7 meV per GPa, though a soft crystal's error per GPa can be many times that, and those tests say nothing of a magnet's slopes."}, "notes": ["The remaining notes are on the crystal's structure and ground state.", "r²SCAN+U can choose the wrong magnetic order, or give one to a crystal that really has none."], "caution": "Some of these results are doubtful; see the notes after them.", "structure": {"cell": {"a": 5.046, "c": 10.311}, "sites": [["La", "2b", 0, 0, 0], ["Cr", "2c", "1/3", "2/3", 0.25], ["Ti", "2d", "2/3", "1/3", 0.25], ["O", "12i", 0.0126, 0.3864, 0.1468]], "relaxed_in": "r²SCAN+U (U = 1 eV on Cr and 1.4 eV on Ti)", "starting_structure": "a calculated one from the Open Quantum Materials Database"}, "values": {"gap_slope_with_pressure_meV_per_GPa": 3.2, "gap_slope_with_log_volume_eV": -0.47, "least_direct_gap_slope_with_log_volume_eV": -0.66, "log_moment_slope_with_log_volume": 0.86, "hydrostatic_bulk_modulus_GPa": 146}, "ground_state": {"method": "r²SCAN+U", "program": "dft", "energy_above_hull_meV_per_atom": 115, "band_gap_eV": 0.46, "magnetic_order": "ferromagnetic"}, "notes_on_the_results": {"notes": ["With 2% less and more volume (steps of 0.02 in ln V), and the shape and atoms relaxed, in the same magnetic order, the pressure changes by +3.02 and −2.80 GPa, which is a bulk modulus of 146 GPa. Each 1% of volume changes a by 0.22% and c by 0.56%.", "The r²SCAN+U gap changes by +9 meV when squeezed and by −10 meV when stretched, so dE/d ln V is −0.47 eV and dE/dP is 3.2 meV per GPa.", "The least direct gap changes by +13 meV when squeezed and by −14 meV when stretched, so its dE/d ln V is −0.66 eV and its dE/dP is 4.6 meV per GPa.", "The integral of the spin density's size, which is 0.17 μB per atom, changes by −1.62% when squeezed and by +1.81% when stretched, so d ln m/d ln V is 0.86. The net moment doesn't change.", "A small strain leads to a lower energy, so the structure may be unstable, and these results are for it with its symmetry kept.", "A slope of under 1 eV in the volume is within the method's error, so even its sign is unsure.", "The remaining notes are on the crystal's structure and ground state.", "In our tests on oxides of tetravalent or pentavalent Cr, so narrow a gap in r²SCAN with a U was typically a quarter of HSE06's. So it may be several times too narrow, though the only one that we could set against measurement was too wide."]}, "run_times": {"this_property": ["r²SCAN+U relaxation in a fixed cell, 5 runs (18 atoms, 256 k-points, spin-polarised): from 16 s (1 step) to 25 s (3 steps) on 16 vCPUs (AMD EPYC), summing to 1.7 min.", "r²SCAN+U single point with band energies, 3 runs (18 atoms, 256 k-points, bands at 33 k-points, spin-polarised): 14 to 16 s each on 16 vCPUs (AMD EPYC), summing to 45 s.", "Together these used 39 vCPU-minutes."]}}